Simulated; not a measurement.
{"formula": "HgH4TeO6", "space_group": "Pna2_1", "property": "spin–orbit splittings at the band edges", "method": {"name": "r²SCAN with spin–orbit coupling", "program": "dft", "known_error": "In our tests on 11 semiconductors with no atom heavier than tellurium, r²SCAN's split-off energies were typically 5% under the measured ones (in Carrier and Wei, arXiv:cond-mat/0403409), while its gaps are usually too narrow, and its spin splittings have had only one test against measurement (Sakano et al., arXiv:1205.3005)."}, "notes": ["The bands, and so the gap, were made self-consistent with spin–orbit coupling, with no atom moved.", "Coordinates of k are in the reciprocal axes of the conventional cell.", "The remaining notes are on the crystal's structure and ground state.", "The gap in r²SCAN+rVV10 is typically 20 to 30% too narrow, by our tests."], "caution": "The crystal's structure or ground state is in some doubt; see the notes after the results.", "values": {"r²SCAN_gap_without_the_coupling_eV": 2.86, "r²SCAN_gap_with_the_coupling_eV": 2.84, "valence_top_at": "near k = (0.33, 0, 0)", "conduction_bottom_at": "Γ", "valence_spin_splitting_meV": 7, "conduction_spin_splitting_meV": 0, "conduction_spin_splitting_coefficient_α_eV_Å": "under 0.05"}, "structure": {"cell": {"a": 10.469, "b": 6.089, "c": 7.958}, "sites": [["Hg", "4a", 0.0134, 0.1336, 0], ["H", "4a", 0.0892, 0.4992, 0.2769], ["H", "4a", 0.1436, 0.2833, 0.5721], ["H", "4a", 0.2105, 0.863, 0.7508], ["H", "4a", 0.24, 0.9212, 0.2824], ["Te", "4a", 0.1411, 0.6389, 0.9905], ["O", "4a", 0.0144, 0.8209, 0.0929], ["O", "4a", 0.0142, 0.4428, 0.906], ["O", "4a", 0.1249, 0.8045, 0.7844], ["O", "4a", 0.1549, 0.4574, 0.1894], ["O", "4a", 0.2211, 0.9629, 0.4005], ["O", "4a", 0.2317, 0.3418, 0.5787]], "relaxed_in": "r²SCAN+rVV10", "starting_structure": "a calculated one from the Materials Project"}, "ground_state": {"method": "r²SCAN+rVV10", "program": "dft", "energy_above_hull_meV_per_atom": 0, "magnetic_order": "none"}, "notes_on_the_results": {"notes": ["Without the coupling, neither edge is a threefold level that lies clear of the other bands, so no split-off energy is given.", "Spins at the valence edge: the band's two branches lie 7.0 meV apart. The edge lies 0.100 Å⁻¹ from the zone-boundary point k = (0.5, 0, 0), where time reversal makes them meet, and 10 meV higher than the band there. That is more than the splitting, so the edge has been moved by something else, and no linear coefficient describes it. Close to that point the band's branches part by 2αk, with α of 0.18 eV Å along [1 0 0] and next to nothing across it, which doesn't count as the edge's.", "Spins at the conduction edge: the band's two branches lie within 1 meV of each other. Near Γ they have no splitting that is linear in k, or one with a coefficient under 0.05 eV Å. The fit gives about 0.019, which is too small to be resolved here.", "The remaining notes are on the crystal's structure and ground state.", "Learned potentials relaxed some other structures of this formula and put them higher, and DFT didn't calculate them, so one may still be lower."]}, "run_times": {"this_property": ["r²SCAN single point (48 atoms, 24 k-points): 34 s on 4 vCPUs (AMD EPYC).", "r²SCAN single point (48 atoms, 72 k-points): 13 s on 16 vCPUs (AMD EPYC).", "r²SCAN single point with band energies, 3 runs (48 atoms, 24 k-points): from 15 s (bands at 7 k-points) to 30 s (bands at 45 k-points) on 16 vCPUs (AMD EPYC), summing to 63 s.", "r²SCAN+SOC single point with band energies (48 atoms, 24 k-points, with a search for the band edges over many further k-points): 4.2 min on 16 vCPUs (AMD EPYC).", "Together these used 89 vCPU-minutes."]}}